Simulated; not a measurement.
{"film": "amorphous In–Ga oxide (In:Ga = 1:5)", "defect": "a proton", "series": "Protons in whole cells of amorphous In–Ga–Zn oxides, from film to film", "method": "Plane-wave PAW DFT in our DFT code, at the one k-point (¼, ¼, ¼) and at the film's own fixed lattice. r²SCAN found the structures, with the middle of a smooth cutoff at 330 eV in the searches and then at 540 eV. HSE06, DD-PBE0 and HISS are single points at those structures, at 510 eV. DD-PBE0 has 1/ε∞ = 0.298 of exact exchange, by the film's calculated ε∞, and HISS is a double range-separated hybrid. An even number of electrons was relaxed without spin, and then tested for a lower magnetic state in r²SCAN, but not in the hybrids. \"HSE06, relaxed\" has each structure converged again in HSE06. The search alone was at the k-point (½, ½, ½). A site is named by the metals about its O in the perfect film. The proton was relaxed from three starts on every O, and from more on the lower ones, with no anneal of the film. The hydride was relaxed in holes throughout the cell, and again about the lowest. A minimum or a hop wasn't kept if its atoms that move over 0.5 Å are 20 or more, and form a chain across the cell, and so join their own images. A glass can relax for good when it's disturbed. So at low or limiting minima the defect was undone and the film relaxed, and any gain of over 0.05 eV was added back there, and at each minimum that is nearer to that film than to the first. That test can miss a gain, so a low site may still owe some of its depth to one. It can also find a gain that a form hadn't taken, which puts that form too high. At −1, H was also searched throughout the cell as a hydroxyl beside two electrons that metals trap, mostly by drawing two metals together as the O between them made way. That search was at (¼, ¼, ¼), and passed over any form whose undoing left the glass itself lower. Each such form has its own correction for images. It had no hops, so how fast it arises is unknown. The table's energies are r²SCAN single points at 540 eV on the search's structures. An O's lowest minimum may also be one that the search for hops came upon, and the low sites were searched hardest. The cell's lowest were relaxed again at 540 eV. A linear fit of ours, of the hybrids' energies to interatomic distances, then picked any further minima of charge +1 that a hybrid might put under the lowest, and up to three of those were converged too. One was passed over if it lay in another relaxed film, or if its own or a neighbour's undoing showed a gain in r²SCAN, or by that fit one of over half its depth in a hybrid. No value is the fit's. A formation energy has the Fermi level at the same method's conduction edge, with the atoms at rest, counts O from ½O₂ and H from ½H₂, and has Kumagai and Oba's correction for a charge's images, as the mean over the cell's converged structures at that charge. The level is the Fermi level at which the lowest forms that were found at the two charges tie, wherever they lie in the cell. It's counted from that edge, so one in the gap is negative. Lengths, charges and harmonic wavenumbers are r²SCAN's. In, Ga and Zn count as bonded to O within 2.65, 2.35 and 2.5 Å, and to H within 2.45, 2.2 and 2.25. A bond to O is broken or made if it passes that by 0.15 Å on both sides.", "film's_making": "The film is modelled by 8 cubic, periodic and stoichiometric cells of 180 atoms, with no surface and no hydrogen of their own. A learned potential cooled each from a melt, at 10 K/ps from 1,900 to 700 K, at no pressure. r²SCAN relaxed the cells to zero pressure, though a cube keeps a shear stress of about 1 GPa, and aged them: it put a vacancy (neutral, and +2) or a proton at each O, or a hydride beside each metal atom, relaxed, undid that and relaxed again, and kept any form that was over 0.04 eV lower with no O–O or metal–metal bond. A wider search can still find lower ones. A sputtered or ALD film isn't made so, and its structure may differ.", "known_errors": "In six cells of different compositions, r²SCAN's search for the proton went on with more starts at every O and about 70% more hops, which lowered the lowest site in one, by 0.06 eV. An anneal by a learned potential, of 32 ps at up to 900 K, then led to a deeper site in two, by 0.12 and 0.18 eV (9 and 15% of the long-range barrier), or in all six, by up to 0.5, if changes that span the cell count. None of those cells was of lowered density. Some of a site's depth in a hybrid may be a gain of the film's that r²SCAN lacks. The remaining tests were of defects at single sites in such films. Forms in five compositions were relaxed again in cells eight times as large, in r²SCAN at the lower cutoff and with no new search. Some bare vacancies then gave their electrons to the band, and fell by 0.4 to 1.5 eV (30% of r²SCAN's gap or more), so the small cell can hold forms that a film wouldn't. They were all three neutral ones whose filled level lay within 0.3 eV of the conduction edge, three of 13 from there to 0.7, and seven of nine at +1 within 0.6, but none of 13 deeper forms. With electrons kept at the defect, 39 levels moved by 0.05 eV (root mean square; 4% of that gap), and 81 formation energies by 0.06, but 20 others, in which more than five atoms move over 0.5 Å, by 0.18 (15%). At the same structures, 16 r²SCAN levels differed in VASP by 0.04 eV, and 40 formation energies by 0.07 (root mean squares; 3 and 5% of the gap). From each method's conduction edge, 29 levels lay on average 0.57 eV higher in r²SCAN than in the RPA with G₀W₀'s edge, and 0.40 higher in HSE06 (19 and 14% of G₀W₀'s gap). DD-PBE0's and HISS's differed from the RPA's by 2 and 5% of it (root mean squares), though their gaps are 17% wider. Those tests were made before the hydroxyl was searched at −1. With about twice the starts its energy stayed within 0.05 eV at 17 of 24 sites, fell at six, by up to 0.3 eV (about 25% of r²SCAN's gap), and rose at one, by 0.4. A site then also starts from the whole cell's other minima, which lowered about one in eight, by a median of 0.3 eV and up to 1.2. Others may be missed by as much. In cells eight times as large, 20 forms with two electrons trapped beside one H were relaxed again too. Five of the nine whose filled level lay over r²SCAN's conduction edge or within 0.3 eV of it gave them to the band, but none of 11 deeper ones. With their electrons kept, their levels moved by 0.05 eV (root mean square; 3% of r²SCAN's gap). With the hydroxyl, 13 r²SCAN levels differed in VASP by 0.02 eV (2% of the gap), and 11 lay on average 0.57 eV over the RPA's, HSE06's 0.36 over, DD-PBE0's 0.04 under and HISS's 0.06 over (19, 12, 1 and 2% of G₀W₀'s gap). The correction for images puts its whole charge at the H, which by a model of two point charges lowers its level by about 0.02 eV.", "lab_check": "We found no measured thermodynamic level or formation energy of this defect in an amorphous film, so those and their trends with composition are unchecked. r²SCAN and HSE06 make H a shallow donor in crystalline ZnO, In₂O₃ and β-Ga₂O₃, as H or muonium is observed to be, while DD-PBE0 and HISS put its (+1/−1) level 0.3 eV under β-Ga₂O₃'s conduction edge. In dense amorphous InGaZnO₄ each method makes the lowest H⁺ stabler than the lowest H⁻ up to the conduction edge, in all eight cells, and in HSE06 no neutral atom was stable at any of 58 sites, as measured carriers and muons imply. A hydroxyl beside two trapped electrons, which was searched after that check, is stabler than the cell's lowest H⁺ at the edge in one of them in DD-PBE0 and HISS, and in none in r²SCAN or HSE06. With no bar set, H⁻'s filled level there (at the 50 or so sites where it stood out from the valence band) was on average 27% shallower in HSE06 than a measured state that grows with H but may be OH's, and 3 to 6% deeper in HISS and DD-PBE0. Five of hydrogen's harmonic wavenumbers in crystalline ZnO and In₂O₃ were 5.3% from measured ones in r²SCAN (root mean square, with the stretches' anharmonicity taken out), which just misses our bar of 5%. HSE06's gap of amorphous InGaZnO₄ is 21% under measured ones, and DD-PBE0's and HISS's are 8 to 9% over.", "cell": {"name": "cell 6", "atoms": "In12 Ga60 O108", "side_Å": 13.13, "film's_density_g/cm³": 5.5, "defects_per_cm³": "4e+20"}, "table_in_r²SCAN": {"columns": "the O and its metals; and at its lowest minimum, H's distances to that O and to the next in Å, the furthest move of an atom of the film in Å, and the energy. Energies are in eV, over the table's lowest.", "rows": ["72 InGa2 0.987 1.91 0.5 1.06", "73 InGa2 0.978 2.21 0.6 1.14", "74 InGa2 0.976 2.11 0.2 0.88", "75 Ga3 1.031 1.53 0.4 0.10", "76 InGa2 0.972 2.75 0.4 1.46", "77 Ga3 1.003 1.66 0.8 1.31", "78 Ga3 1.011 1.55 0.9 1.04", "79 Ga3 0.996 1.70 1.2 1.02", "80 Ga3 0.979 1.81 0.9 1.22", "81 InGa2 1.002 1.57 1.0 1.16", "82 InGa3 1.029 1.49 0.8 1.49", "84 InGa2 1.021 1.62 0.2 1.48", "85 Ga3 1.028 1.53 1.4 0.81", "86 In2Ga 0.988 1.82 0.7 1.24", "87 InGa2 0.987 1.69 0.9 1.46", "88 InGa3 0.974 1.84 0.3 2.43", "89 Ga3 0.970 2.56 1.0 1.52", "90 InGa2 0.978 2.25 0.8 1.03", "91 InGa2 0.973 2.14 0.8 1.03", "92 Ga3 0.973 1.97 1.1 0.85", "93 Ga2 0.972 2.00 0.7 0.61", "94 Ga3 1.007 1.61 0.9 1.02", "95 Ga3 1.006 1.60 0.4 1.16", "96 InGa2 1.014 1.68 0.6 0.89", "97 Ga2 1.036 1.43 0.4 0.81", "98 InGa2 1.001 1.73 0.6 1.06", "99 Ga3 1.006 1.69 1.1 0.56", "101 InGa2 1.040 1.50 0.5 0.40", "102 InGa2 0.979 2.23 0.2 1.51", "103 InGa2 1.000 1.79 1.6 0.70", "104 Ga4 0.968 2.09 0.2 2.16", "105 Ga3 1.023 1.59 0.6 1.36", "106 Ga3 1.001 1.75 0.4 1.15", "107 Ga3 1.002 1.55 0.9 1.10", "108 Ga3 0.987 1.78 0.6 1.10", "109 InGa2 1.004 1.60 0.5 0.71", "110 InGa2 0.997 1.76 0.7 1.05", "111 Ga3 0.973 2.15 1.8 1.10", "112 In2Ga 1.012 1.61 0.3 1.25", "113 Ga3 1.044 1.49 0.5 1.10", "114 Ga3 0.988 1.89 0.3 1.18", "115 InGa2 1.017 1.56 0.8 1.38", "116 In2Ga2 0.984 1.84 0.9 1.59", "117 Ga3 0.989 1.94 0.5 0.92", "118 Ga3 0.988 1.98 0.9 1.82", "119 InGa3 0.979 2.06 0.4 1.81", "120 Ga3 0.987 2.08 0.7 1.75", "121 Ga3 0.974 2.28 0.4 1.50", "122 Ga2 1.019 1.58 0.4 0.03", "123 InGa2 0.970 2.52 0.8 0.72", "124 Ga3 0.973 2.18 0.8 1.04", "125 Ga3 0.977 2.62 0.2 1.93", "126 Ga2 0.997 1.78 0.3 0.32", "127 InGa2 0.974 2.33 0.6 1.18", "128 In2Ga2 0.975 1.99 0.6 1.19", "129 InGa2 0.980 1.97 1.6 1.04", "130 InGa2 0.992 1.94 0.4 1.47", "131 InGa2 0.973 2.65 0.8 1.27", "132 InGa2 0.992 2.00 0.2 1.25", "133 InGa2 1.014 1.53 0.4 1.21", "134 Ga3 1.053 1.50 1.1 0.70", "136 InGa2 0.982 1.83 0.9 0.99", "137 Ga3 0.973 2.15 1.0 1.31", "138 Ga2 0.989 1.72 0.3 0.00", "139 InGa2 1.004 1.76 0.4 1.46", "140 Ga3 0.999 1.56 0.7 0.85", "141 InGa2 0.972 2.36 0.4 1.35", "142 In2Ga2 0.982 2.12 1.1 1.69", "143 Ga3 0.974 1.90 0.3 1.06", "144 InGa2 1.040 1.42 1.0 0.63", "145 Ga3 1.004 1.61 0.9 1.53", "146 InGa2 0.993 1.83 0.3 0.36", "147 In2Ga 0.974 1.94 0.9 0.96", "148 InGa2 0.966 2.51 0.7 1.46", "149 InGa2 0.999 1.66 2.0 0.95", "150 InGa2 1.006 1.58 0.4 1.18", "151 InGa2 0.986 1.89 0.8 1.53", "152 Ga3 1.030 1.47 1.2 0.39", "153 InGa2 0.969 2.73 0.7 0.95", "154 Ga3 0.973 2.36 0.3 1.68", "155 Ga3 0.967 2.02 0.8 0.64", "156 Ga3 0.984 1.98 1.6 0.64", "157 InGa2 0.980 2.24 0.4 1.78", "158 Ga3 0.981 2.20 0.4 0.69", "159 InGa2 0.983 2.16 0.6 1.40", "160 In2Ga 0.981 1.80 1.1 0.77", "161 Ga2 1.030 1.48 0.8 1.48", "162 InGa2 1.043 1.45 0.4 1.15", "163 In2Ga 1.021 1.63 0.5 0.83", "164 Ga3 0.974 1.97 0.6 1.11", "165 InGa2 0.999 1.77 0.4 0.82", "166 InGa2 1.019 1.49 1.2 0.49", "167 Ga3 1.037 1.48 0.6 1.37", "168 Ga3 1.014 1.62 1.2 1.14", "169 InGa2 0.996 1.72 0.5 0.94", "170 InGa2 0.973 1.92 0.3 1.52", "171 Ga3 1.004 1.63 0.9 1.13", "173 Ga3 0.998 1.71 0.7 1.33", "174 InGa2 0.994 1.64 0.3 1.11", "176 Ga3 0.974 2.29 0.6 1.87", "177 Ga3 0.991 1.92 0.4 1.54", "178 InGa2 0.975 2.12 1.1 0.87", "179 InGa2 0.983 2.09 0.3 1.57"], "mean_eV": 1.13, "standard_deviation_eV": 0.43, "mean_by_metals_eV": {"Ga2": "0.54 at 6 sites", "In2Ga": "1.01 at 5 sites", "InGa2": "1.11 at 44 sites", "Ga3": "1.14 at 41 sites", "In2Ga2": "1.49 at 3 sites", "InGa3": "1.91 at 3 sites"}}, "O_on_which_no_minimum_was_kept": {"Ga3": 2, "InGa2": 2, "In2Ga2": 1}, "cell's_gap_eV": {"r²SCAN": 1.68, "HSE06": 2.79, "DD-PBE0": 3.98, "HISS": 3.78, "HSE06, relaxed": 2.84}, "lowest_at_charge_+1": [{"site": "O 138 (Ga2)", "its_metals_in_the_perfect_film_(and_how_many_O_each_has)": "Ga at 1.77 Å (4 O), Ga at 1.81 Å (4 O)", "hydrogen_is": "a hydroxyl", "hydrogen": [{"nearest_O_Å": 0.989, "next_O_Å": 1.72, "between_those_O_Å": 2.7, "nearest_O's_metals": "Ga at 1.87 Å (4 O), Ga at 1.89 Å (4 O)", "Bader_charge_e": 0.62}], "H's_wavenumbers_cm⁻¹": [3222, 1251, 875], "film's_change": {"furthest_move": "Ga by 0.35 Å"}, "atoms_within_3.5_Å_xyz": "H 0.00 0.00 0.00; O 0.58 0.33 -0.73; O -0.89 -0.88 1.18; Ga 2.17 -0.70 -0.67; Ga -0.40 0.36 -2.32; O 2.10 -0.55 1.17; Ga 0.67 -1.32 2.19; O -1.05 -1.36 -2.08; Ga -2.42 0.11 1.51; Ga 1.95 1.27 1.68; O 0.52 2.55 1.30; In -1.92 -2.26 -0.22; O -1.80 1.47 -1.97; O -3.19 -0.42 -0.09; O 0.94 0.42 3.12; O 2.66 2.11 0.02; O -2.32 1.92 1.65; O 2.01 -2.43 -1.37; O 0.94 -3.08 1.36", "formation_energy_eV": {"r²SCAN": -1.0, "HSE06": -0.76, "DD-PBE0": -0.27, "HISS": -0.39, "HSE06, relaxed": -0.73}}, {"site": "O 138 (Ga2)", "its_metals_in_the_perfect_film_(and_how_many_O_each_has)": "Ga at 1.77 Å (4 O), Ga at 1.81 Å (4 O)", "hydrogen_is": "a hydroxyl", "hydrogen": [{"nearest_O_Å": 0.985, "next_O_Å": 1.75, "between_those_O_Å": 2.72, "nearest_O's_metals": "Ga at 1.87 Å (4 O), Ga at 1.89 Å (4 O)", "Bader_charge_e": 0.62}], "H's_wavenumbers_cm⁻¹": [3295, 1235, 837], "film's_change": {"furthest_move": "O by 0.59 Å", "move_over_0.5_Å": "1 O", "bonds_made": "1 Ga–O"}, "atoms_within_3.5_Å_xyz": "H 0.00 0.00 0.00; O 0.57 0.31 -0.74; O -0.91 -0.91 1.19; Ga 2.17 -0.70 -0.66; Ga -0.41 0.34 -2.33; O 2.09 -0.55 1.17; Ga 0.67 -1.32 2.20; O -1.04 -1.39 -2.07; O 0.52 2.50 1.27; Ga -2.48 0.01 1.51; Ga 1.99 1.28 1.70; In -1.91 -2.31 -0.22; O -1.81 1.44 -1.95; O -3.22 -0.49 -0.10; O 0.94 0.44 3.13; O 2.67 2.08 0.03; O -2.40 1.82 1.61; O 2.03 -2.44 -1.35", "formation_energy_eV": {"r²SCAN": -1.0, "HSE06": -0.73, "DD-PBE0": -0.24, "HISS": -0.32, "HSE06, relaxed": -0.73}, "notes": ["Converging it again in HSE06 moved an atom by 0.6 Å, to the same structure as another site, so the two count once in relaxed HSE06."]}], "lowest_H⁻_at_charge_−1,_from_161_starts": [{"hydrogen_is": "H on metal", "hydrogen": [{"nearest_O_Å": 2.162, "its_metals": "Ga at 1.53 Å (3 O)", "Bader_charge_e": -0.41}], "H's_wavenumbers_cm⁻¹": [2091, 800, 761], "film's_change": {"furthest_move": "O by 0.66 Å", "move_over_0.5_Å": "1 O", "bonds_broken": "1 In–O and 1 Ga–O", "bonds_made": "1 In–O"}, "atoms_within_3.5_Å_xyz": "H 0.00 0.00 0.00; Ga -0.86 1.01 0.76; O 1.12 -1.66 -0.82; Ga 2.22 -0.33 -0.12; Ga 0.22 -2.34 0.68; O -0.59 -1.30 2.02; O -2.30 -0.17 -0.99; O -1.05 2.28 -0.60; O 2.05 1.53 -0.37; O 0.44 1.74 2.04; O 2.16 -0.72 1.69; In -1.34 1.17 -2.36; O -0.54 -0.72 -3.05; O -2.02 1.20 2.18; Ga 1.88 2.48 1.24; In 0.47 0.09 3.32; O -1.34 -3.11 0.11; In -1.98 -2.17 -1.80", "formation_energy_eV": {"r²SCAN": 0.87, "HSE06": 0.62, "DD-PBE0": 0.07, "HISS": 0.08, "HSE06, relaxed": 0.59}}, {"hydrogen_is": "H on metal", "hydrogen": [{"nearest_O_Å": 2.165, "its_metals": "Ga at 1.53 Å (3 O)", "Bader_charge_e": -0.41}], "H's_wavenumbers_cm⁻¹": [2084, 801, 767], "film's_change": {"furthest_move": "O by 0.43 Å", "bonds_broken": "1 Ga–O"}, "atoms_within_3.5_Å_xyz": "H 0.00 0.00 0.00; Ga -0.88 1.00 0.75; O 1.12 -1.66 -0.82; Ga 2.22 -0.33 -0.13; Ga 0.21 -2.33 0.68; O -0.60 -1.29 2.01; O -2.29 -0.17 -0.99; O 2.04 1.53 -0.38; O -1.05 2.28 -0.61; O 0.41 1.73 2.03; O 2.16 -0.73 1.69; In -1.32 1.17 -2.37; O -0.53 -0.73 -3.06; O -2.05 1.19 2.16; Ga 1.86 2.47 1.23; In 0.46 0.09 3.32; O -1.34 -3.10 0.11; In -1.96 -2.19 -1.81", "formation_energy_eV": {"r²SCAN": 0.9, "HSE06": 0.67, "DD-PBE0": 0.13, "HISS": 0.17, "HSE06, relaxed": 0.59}}], "level_(+1/−1)_with_H⁻_alone_at_−1,_from_the_conduction_edge_eV": {"r²SCAN": 0.94, "HSE06": 0.69, "DD-PBE0": 0.17, "HISS": 0.23, "HSE06, relaxed": 0.66}, "methods_agree_on_its_sign": true, "lowest_hydroxyls_beside_two_trapped_electrons_at_charge_−1,_from_363_starts": [{"hydrogen_is": "a hydroxyl", "hydrogen": [{"nearest_O_Å": 0.972, "next_O_Å": 2.09, "between_those_O_Å": 2.96, "nearest_O's_metals": "Ga at 1.89 Å (4 O), Ga at 1.91 Å (5 O)", "Bader_charge_e": 0.63}], "trapped_electrons": {"of_the_highest_filled_level": "In with 3 O has 30% (and gains 0.83 e), In with 5 O has 12% (and gains 0.30 e)", "closest_of_those_metals": "In–In at 2.86 Å, against 3.36 in the perfect film"}, "H's_wavenumbers_cm⁻¹": [3606, 1023, 542], "film's_change": {"furthest_move": "O by 2.82 Å", "move_over_0.5_Å": "9 O, 2 Ga and 2 In", "bonds_broken": "5 In–O and 3 Ga–O", "bonds_made": "3 In–O and 6 Ga–O"}, "atoms_within_3.5_Å_xyz": "H 0.00 0.00 0.00; O -0.35 0.86 0.30; O 0.48 -1.98 0.48; Ga 0.39 1.51 1.93; O 2.05 0.44 1.45; Ga -0.92 2.24 -0.85; Ga 2.02 -1.41 1.38; O -2.54 -0.56 -1.15; O 2.35 0.80 -1.47; Ga 0.61 -2.70 -1.24; Ga -3.16 0.55 0.15; O 1.74 -1.71 -2.31; Ga 3.09 1.38 0.15", "formation_energy_eV": {"r²SCAN": 0.31, "HSE06": 0.06, "DD-PBE0": -0.39, "HISS": -0.07, "HSE06, relaxed": 0.02}, "notes": ["It came from the search at a single site, whose runs are in that one's record.", "The film doesn't go back once this form is undone, but in r²SCAN stays 0.75 eV over where it began, which could hide a gain of its own."]}, {"hydrogen_is": "a hydroxyl", "hydrogen": [{"nearest_O_Å": 0.963, "next_O_Å": 2.47, "between_those_O_Å": 2.73, "nearest_O's_metals": "Ga at 1.89 Å (4 O), Ga at 2.10 Å (5 O)", "Bader_charge_e": 0.58}], "trapped_electrons": {"in_a_bond_whose_level_is_mixed_with_r²SCAN's_highest_valence_state,_or_lies_under_it": "Ga with 3 O (and gains 0.57 e), Ga with 3 O (and gains 0.65 e)", "closest_of_those_metals": "Ga–Ga at 2.43 Å, against 3.20 in the perfect film"}, "H's_wavenumbers_cm⁻¹": [3804, 859, 585], "film's_change": {"furthest_move": "O by 2.61 Å", "move_over_0.5_Å": "2 O and 2 Ga", "bonds_broken": "3 Ga–O", "bonds_made": "4 Ga–O"}, "atoms_within_3.5_Å_xyz": "H 0.00 0.00 0.00; O -0.04 -0.03 0.96; Ga -0.88 -1.56 1.68; O -2.06 1.34 -0.26; Ga -1.62 1.18 1.62; O -1.18 -2.35 0.02; O 2.81 0.57 0.33; Ga 0.48 -2.77 -0.81; O 0.37 -1.92 -2.51; O -1.89 -0.37 2.65; O -0.43 2.50 2.10; O 0.22 3.14 -1.12; Ga -1.51 2.73 -1.39; Ga -3.32 0.22 -0.96", "formation_energy_eV": {"r²SCAN": 0.45, "HSE06": 0.25, "DD-PBE0": -0.22, "HISS": -0.05, "HSE06, relaxed": 0.2}, "notes": ["The film doesn't go back once this form is undone, but in r²SCAN stays 2.30 eV over where it began, which could hide a gain of its own."]}, {"hydrogen_is": "a hydroxyl", "hydrogen": [{"nearest_O_Å": 0.966, "next_O_Å": 2.76, "between_those_O_Å": 2.87, "nearest_O's_metals": "Ga at 1.84 Å (4 O), Ga at 2.27 Å (4 O)", "Bader_charge_e": 0.59}], "trapped_electrons": {"of_the_highest_filled_level": "In with 5 O has 23% (and gains 0.65 e), Ga with 4 O has 19% (and gains 0.52 e)", "closest_of_those_metals": "In–Ga at 2.60 Å, against 3.23 in the perfect film"}, "H's_wavenumbers_cm⁻¹": [3755, 933, 551], "film's_change": {"furthest_move": "O by 1.64 Å", "move_over_0.5_Å": "4 O and 2 Ga", "bonds_broken": "2 In–O and 1 Ga–O", "bonds_made": "2 Ga–O"}, "atoms_within_3.5_Å_xyz": "H 0.00 0.00 0.00; O 0.51 -0.79 -0.23; Ga -0.03 -2.20 0.83; Ga 0.68 -0.66 -2.49; O -1.78 -1.69 1.25; O 2.30 1.04 1.26; O 2.06 0.50 -1.89; Ga 2.88 0.23 -0.30; O -0.13 3.08 -0.58; O -2.56 1.76 0.74; O 1.25 -2.20 2.14; In -1.86 -1.23 -2.61", "formation_energy_eV": {"r²SCAN": 0.65, "HSE06": 0.31, "DD-PBE0": -0.18, "HISS": -0.06, "HSE06, relaxed": 0.29}}], "that_level_with_the_lower_of_H⁻_and_a_hydroxyl_beside_two_trapped_electrons_eV": {"r²SCAN": 0.66, "HSE06": 0.41, "DD-PBE0": -0.06, "HISS": 0.16, "HSE06, relaxed": 0.38}, "methods_agree_on_that_one's_sign": false, "notes": ["The defect was undone at 59 minima of charge +1, and the film gained under 0.05 eV at each."], "run_times": ["rough r²SCAN relaxations of a search, in our DFT code, 179 runs (180 to 181 atoms): 87 to 3,096 s each on 4 vCPUs (AMD EPYC, Intel Xeon).", "r²SCAN single points at the search's sites, with the search for lower states, in our DFT code, 5 runs (181 atoms): 40 to 109 s each on one H100.", "r²SCAN relaxation and single point, in our DFT code, 13 runs (180 to 181 atoms): 190 to 1,098 s each on 8 vCPUs (AMD EPYC, Intel Xeon).", "single points in HSE06, DD-PBE0, HISS, with the search for lower states, in our DFT code, 26 runs (180 to 181 atoms): 39 to 65 s each on one H100.", "HSE06 relaxation and single point, in our DFT code, 12 runs (180 to 181 atoms): 23 to 43 s each on one H100.", "single points in r²SCAN, HSE06, DD-PBE0, HISS, with the search for lower states, in our DFT code (180 atoms): 153 s on one H100.", "single points in HSE06, with the search for lower states, in our DFT code (180 atoms): 43 s on one H100.", "the whole cell's rough r²SCAN force constants, by finite differences, in our DFT code, 21 runs (181 atoms): 135 to 186 s each on one H100.", "r²SCAN saddle search and single point, in our DFT code, 14 runs (181 atoms): 225 to 1,294 s each on 8 vCPUs (AMD EPYC, Intel Xeon).", "HSE06 saddle search and single point, in our DFT code, 14 runs (181 atoms): 28 to 41 s each on one H100.", "the molecule H₂ in each method, in our DFT code (2 atoms): 52 s on one H200.", "r²SCAN force constants by finite differences, in our DFT code, 11 runs (181 atoms): 194 to 905 s each on 8 vCPUs (AMD EPYC, Intel Xeon)."]}